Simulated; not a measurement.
{"formula": "Rb3Sb2I6Cl3", "space_group": "P-3m1", "property": "orbital make-up of the electronic states", "method": {"name": "r²SCAN+rVV10, with Löwdin's projections of the states", "program": "our DFT code", "known_error": "In our tests on 61 crystals, our DFT code and VASP agreed within 0.05 eV on a centre and 1 point on a share nine times in ten, but another choice of orbitals often changes a share by 10 to 60% of itself, and typically moves a centre by 0.1 eV, or by 0.3 for an early metal's d and 0.7 for a metal's p."}, "notes": ["Our DFT code projects the states on free atoms' orbitals, made orthogonal by Löwdin's method, and our own script averages over energy, so counts and shares are approximate.", "A shell's centre is the mean energy of the middle 80% of its filled states, over all its element's atoms, and its marks are the means around their 10% and 90% points. Its count includes its share of the bonds, so a formally empty shell has one too.", "Energies are from the valence-band top, and states are counted down to −17 eV. A shell may have gaps between its marks, so its centre is a mean and needn't be a level. Weight in a distant band can pull a mark far out, and the centre too.", "The shares of the highest filled and the lowest empty state are means over any states that are degenerate with them. Those within 0.3 eV can differ, since a flatter band nearby can outweigh that state.", "The rest of the states lies in shells that aren't named, such as most elements' outer s, or in no orbital, as between the atoms. Most metals' empty p shells aren't projected on, so their neighbours' counts and shares take in part of that weight.", "These states are calculated without spin–orbit coupling, which would split I 5p, Rb 4p and Sb 5p.", "The remaining notes are on the crystal's structure and ground state.", "The gap of a halide in r²SCAN+rVV10 is typically 25 to 35% too narrow, by our tests.", "With spin–orbit coupling a gap in r²SCAN+rVV10 is usually too narrow, so it needn't be nearer the real one than the gap without."], "values": {"filled_shells": {"Rb 4p": {"electrons_per_atom": 6.0, "centre_eV": -10.73, "lower_mark_eV": -10.8, "upper_mark_eV": -10.7}, "Sb 5s": {"electrons_per_atom": 1.9, "centre_eV": -8.15, "lower_mark_eV": -12.7, "upper_mark_eV": -0.8}, "Sb 5p": {"electrons_per_atom": 2.3, "centre_eV": null, "lower_mark_eV": null, "upper_mark_eV": -1.8}, "I 5p": {"electrons_per_atom": 5.4, "centre_eV": -1.8, "lower_mark_eV": -3.6, "upper_mark_eV": -0.8}, "Cl 3p": {"electrons_per_atom": 5.6, "centre_eV": -2.8, "lower_mark_eV": -4.5, "upper_mark_eV": -1.6}}, "shares_within_0.3_eV_of_the_valence_band_top_percent": {"I 5p": 55, "Cl 3p": 20, "Sb 5s": 19, "Sb 5p": 4, "the rest": 1}, "shares_within_0.3_eV_of_the_conduction_band_bottom_percent": {"Sb 5p": 58, "I 5p": 25, "Sb 5s": 3, "Cl 3p": 1, "the rest": 14}, "shares_of_the_highest_filled_state_percent": {"I 5p": 58, "Sb 5s": 21, "Cl 3p": 20, "Sb 5p": 1, "the rest": 1}, "shares_of_the_lowest_empty_state_percent": {"Sb 5p": 59, "I 5p": 23, "Sb 5s": 3, "the rest": 15}}, "structure": {"cell": {"a": 8.098, "c": 9.818}, "sites": [["Rb", "1a", 0, 0, 0], ["Rb", "2d", "1/3", "2/3", 0.2792], ["Sb", "2d", "1/3", "2/3", 0.8332], ["I", "6i", 0.1634, 0.8366, 0.6736], ["Cl", "3e", 0.5, 0, 0]], "relaxed_in": "r²SCAN+rVV10", "starting_structure": "a calculated one, made by putting other elements into a structure from the Materials Project or the Crystallography Open Database and relaxing it with the learned potential PET-OMat"}, "ground_state": {"method": "r²SCAN+rVV10", "program": "our DFT code", "energy_above_hull_meV_per_atom": 36, "magnetic_order": "none"}, "notes_on_the_results": {"notes": ["Part of Sb 5p lies far down, among the s bands, which pull its lower mark down to −11.9 eV, and can pull its centre too, which comes out at −4.48 eV, so neither is given as a value.", "The highest energy at which Rb 4p holds most of the states is −10.69 eV, and the next band begins 1.45 eV above that."]}, "run_times": {"this_property": ["Our DFT code, r²SCAN+rVV10 single point with density of states (14 atoms, 48 k-points, 384-point k-mesh for the density of states): 51 s on 16 vCPUs (Intel Xeon)."]}}